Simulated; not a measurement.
{"formula": "La4MgMo2O12", "space_group": "P-1", "property": "Bader charges", "method": {"name": "r²SCAN+U (U = 2.7 eV on Mo), with Bader's analysis of the density", "program": "our DFT code", "known_error": "In our tests on over 100 crystals, our DFT code's and VASP's mean charges of an element differed by 0.01 e in the median, and by about 0.3 e at most, in perchlorates, where our DFT code's match a calculation with all the electrons."}, "notes": ["Sites are numbered by element in the order of the structure's list, and are given only where an element's atoms differ by 0.05 e or more.", "A Bader charge is not an oxidation state: in a salt it's usually smaller, and in an alloy it also counts how the atoms share the space.", "Our own script averages the atoms' charges, and gives any maximum of the density on a bond between two like atoms of a non-metal or metalloid to those atoms.", "The remaining notes are on the crystal's structure and ground state.", "The gap in r²SCAN+U may be too narrow, but a U on Mo or W can also open a gap in a crystal that is really a metal.", "r²SCAN+U can choose the wrong magnetic order, or give one to a crystal that really has none.", "A U can give moments to a compound with one d electron that really has none, as it does the metal SrVO₃, and VO₂, whose ions really pair."], "values": {"mean_charges_e": {"La": 2.17, "Mg": 1.76, "Mo": 2.59, "O": -1.3}, "charges_of_unlike_sites_e": {"O1": -1.37, "O2": -1.23, "O3": -1.37, "O4": -1.27, "O5": -1.38, "O6": -1.2}, "mean_basin_volumes_Å3": {"La": 18.0, "Mg": 4.7, "Mo": 9.1, "O": 13.7}}, "structure": {"cell": {"a": 5.608, "b": 5.841, "c": 7.922, "alpha": 91.18, "beta": 91.96, "gamma": 90.88}, "sites": [["La", "2i", 0.0351, 0.5611, 0.2553], ["La", "2i", 0.4932, 0.0668, 0.263], ["Mg", "1a", 0, 0, 0], ["Mo", "1b", 0, 0, 0.5], ["Mo", "1e", 0.5, 0.5, 0], ["O", "2i", 0.0932, 0.0316, 0.7499], ["O", "2i", 0.1627, 0.277, 0.455], ["O", "2i", 0.215, 0.297, 0.0561], ["O", "2i", 0.294, 0.8288, 0.4511], ["O", "2i", 0.3021, 0.7843, 0.0582], ["O", "2i", 0.3904, 0.5226, 0.7755]], "relaxed_in": "r²SCAN+U (U = 2.7 eV on Mo)", "starting_structure": "a calculated one from the Materials Project"}, "ground_state": {"method": "r²SCAN+U", "program": "our DFT code", "energy_above_hull_meV_per_atom": 46, "magnetic_order": "antiferromagnetic"}, "run_times": {"this_property": ["Our DFT code, r²SCAN+U single point with Bader charges (38 atoms, 90 k-points, spin-polarised): 1.8 min on 16 vCPUs (AMD EPYC)."]}}